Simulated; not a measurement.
{"formula": "KH", "space_group": "Fm-3m", "property": "point defect", "of": {"defect": "Cd on K's site"}, "method": {"name": "HSE06 supercell at one k-point, with the atoms held where r²SCAN left them after a search in PBEsol, and corrected for its size", "program": "VASP 6.6.1, with our DFT code for the band gap and the permittivities, and pydefect 0.10.1 for the correction", "known_error": "Twenty donors' levels were 0.13 eV from measured ones on average, but the eight deeper than 0.1 eV were 0.3 off and the worst 1.2."}, "notes": ["Charges from +1 to −1 were calculated, in a supercell of 54 atoms whose images lie 12.0 Å apart. There, at one mean-value k-point, away from Γ, VASP relaxed ten defect structures with PBEsol, and then, with r²SCAN, the best at each charge that the defect held. A relaxation stops, often at its first step in the second functional, once it is predicted to gain under 4 meV more in the first or 8 meV in the second, and that gain is counted. One that runs out of steps may have up to 50 meV left. The size correction (after Kumagai and Oba) uses a static permittivity of 7.1.", "Only the nearest neighbours are listed, so longer bonds may be left out.", "The remaining notes are on the crystal's structure and ground state.", "The gap in r²SCAN is typically 20 to 30% too narrow, by our tests."], "caution": "Some of these results are doubtful; see the notes after them.", "values": {"host_band_gap_eV": 4.5, "stable_charges": [1, -1], "further_charges_may_be_stable": true, "transition_levels": [{"charges": "+1/-1", "above_valence_band_eV": 3.0, "below_conduction_band_eV": 1.5}]}, "structure": {"cell": {"a": 5.658}, "sites": [["K", "4a", 0, 0, 0], ["H", "4b", 0.5, 0.5, 0.5]], "relaxed_in": "r²SCAN", "starting_structure": "a measured one from the Crystallography Open Database"}, "ground_state": {"method": "r²SCAN", "program": "our DFT code", "energy_above_hull_meV_per_atom": 0, "magnetic_order": "none"}, "repeats": [{"of": "the study of a defect in HSE06", "report": ["Our DFT code repeated one HSE06 run for each charge that counts, on the structure that was picked from VASP's runs, with its own PAW files. Counting from the valence-band top, it has (+1/−1) at 3.00 eV (3.00 eV). VASP's values are in brackets. The gap, the step from the supercell's k-point to the true valence-band top and the permittivity weren't repeated. Our DFT code's orbitals weren't examined, so VASP's runs decide which states count."], "run_times": {"this_calculation": ["Our DFT code, HSE06 single point, 4 runs (54 atoms, 1 k-point): from 29 s to 62 s (spin-polarised) on 16 vCPUs (AMD EPYC), summing to 2.6 min.", "pydefect, finite-size charge corrections, 2 runs: 2 s each on 4 vCPUs (Intel Xeon).", "Our DFT code, r²SCAN single point with band energies (2 atoms, 7×7×7 k-mesh, bands at 26 k-points): 3 s on 4 vCPUs (Intel Xeon).", "Together these used 42 vCPU-minutes."]}}], "notes_on_the_results": {"notes": ["VASP then ran HSE06 on three of the defect's structures and on the perfect cell, with the atoms held. Those are the states that were stable in r²SCAN or might become so, and the hybrid hasn't tested any other charge. The valence-band top is the perfect cell's highest level, moved by r²SCAN's step from its k-point to the true top, and the gap of 4.5 eV is HSE06's by our DFT code.", "As the Fermi level rises through the gap, the defect's charge goes from +1 to −1. (+1/−1) lies 3.00 eV above the valence-band top and 1.50 eV below the conduction-band bottom. It takes more than one electron at once, but there the charge 0 lies 0.09 eV higher, so near that a negative U isn't shown.", "Counting from the valence-band top, the study from r²SCAN's energies, in the same gap, has (+1/−1) at 2.97 eV.", "At a charge of +1, it has 6 H at 2.08 to 2.36 Å, where K had 6 H at 2.83 Å, and 5 H atoms have moved 0.6 to 0.7 Å towards the defect's site. At a charge of −1, it has 6 H at 3.01 to 3.14 Å, where K had 6 H at 2.83 Å.", "HSE06 often makes so wide a gap too narrow, by a few tenths of an eV or, in the widest, by over 2 eV, so levels may lie further from one edge or both than is given, and one just inside the true gap may be missed.", "The remaining notes are on the crystal's structure and ground state.", "Learned potentials relaxed some other structures of this formula and put them higher, and DFT didn't calculate them, so one may still be lower."]}, "run_times": {"this_property": ["Our DFT code, r²SCAN single point, 2 runs (2 atoms): 2 s (9×9×9 k-mesh) and 4 s (6×6×6 k-mesh) on 4 vCPUs.", "Our DFT code, HSE06 single point with band energies (2 atoms, 5×5×5 k-mesh, bands at 1 k-point): 2 s on 16 vCPUs (Intel Xeon).", "Our DFT code, r²SCAN single point with band energies (2 atoms, 7×7×7 k-mesh, bands at 4 k-points): 6 s on 4 vCPUs (Intel Xeon).", "Our DFT code, r²SCAN DFPT Γ-point phonons, permittivity and Born charges with their ground state (2 atoms, 6×6×6 k-mesh, further k-points of its own for the field's response): 10 s on 4 vCPUs (Intel Xeon).", "pydefect, finite-size charge corrections, 11 runs: 2 to 4 s each on 4 vCPUs, summing to 27 s.", "Its runs, timed or not, include those on the perfect crystal, and the semilocal search for the defect's structures."]}}